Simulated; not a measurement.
{"formula": "TiFe5Al4", "space_group": "P4/mmm", "property": "altermagnetism and spin splitting", "method": {"name": "r²SCAN", "program": "dft", "known_error": "Its classing of a given order agreed with a second analysis for all 137 antiferromagnets in our tests, so it is as sure as the calculated order and structure."}, "notes": ["The remaining notes are on the crystal's structure and ground state.", "r²SCAN puts the magnetic metals Cr, Fe and Co too low in energy beside many of their compounds, so one that has been made can seem unstable, most of all where that element is among its competing phases.", "r²SCAN can give a metal moments that are too large, or that the real one lacks, and can choose the wrong order."], "caution": "The crystal's structure or ground state is in some doubt; see the notes after the results.", "structure": {"cell": {"a": 2.899, "c": 14.737}, "sites": [["Ti", "1a", 0, 0, 0], ["Fe", "1d", 0.5, 0.5, 0.5], ["Fe", "2h", 0.5, 0.5, 0.0987], ["Fe", "2h", 0.5, 0.5, 0.2971], ["Al", "2g", 0, 0, 0.1918], ["Al", "2g", 0, 0, 0.3988]], "relaxed_in": "r²SCAN", "starting_structure": "a calculated one from the Alexandria database"}, "values": {"is_altermagnet": false, "largest_spin_moment_within_a_sphere_μB": 2.29}, "ground_state": {"method": "r²SCAN", "program": "dft", "energy_above_hull_meV_per_atom": 91, "magnetic_order": "antiferromagnetic"}, "notes_on_the_results": {"notes": ["In the calculated order, spins are opposed in half of the Fe1–Fe1 pairs at 2.90 Å and in half of the Fe3–Fe3 pairs at 2.90 Å. An element's sites are numbered as they come in the structure. The real crystal's pattern can be another.", "It isn't an altermagnet, since a translation takes one spin's atoms to the other's, which makes the two spins' bands the same at every k-point. None of the orders that were searched is one.", "The remaining notes are on the crystal's structure and ground state.", "In its magnetic order, a distortion strains the crystal by up to 1.7%, which is averaged out in the structure that is given."]}}